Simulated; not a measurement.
{"formula": "Ca2MgPd5Zn2", "space_group": "P4/mbm", "property": "relaxed structure and formation energy", "method": {"name": "r²SCAN", "program": "dft", "known_error": "On alloys and other crystals with few anions or none in our tests, it missed measured formation enthalpies by 0.05 eV per atom and volumes by 1.5% on average. Its competing phases and elements may have used any of our builds. Put on one zero, their energies agreed within 0.13 meV per atom in nine of ten, but about one magnetic run in fifty ended in another state."}, "notes": ["A learned potential took the relaxation's first steps, and DFT finished it. No distortion of lower symmetry was looked for, except any that an order of spins or orbitals brings, so the crystal may be unstable against one.", "The hull is built from a list of measured and predicted phases of these elements, in the same method. Most of those were relaxed by a learned potential and then loosely by DFT, which in a few left the potential's cell as it was.", "In our tests the cohesive energies of 22 transition metals missed by 0.4 eV per atom on average, and a compound carries its elements' errors in proportion.", "The states at the Fermi level are averaged over about 0.1 eV.", "A label such as Pd1 counts that element's sites, in the structure's order.", "Our list of phases has no other structure of this formula, so none was compared."], "structure": {"cell": {"a": 9.806, "c": 3.664}, "sites": [["Ca", "4g", 0.1749, 0.6749, 0], ["Mg", "2a", 0, 0, 0], ["Pd", "2c", 0, 0.5, 0.5], ["Pd", "8j", 0.0663, 0.2048, 0.5], ["Zn", "4g", 0.3765, 0.8765, 0]], "relaxed_in": "r²SCAN", "before_relaxation": {"source": "a calculated one from the Alexandria database", "space_group": "P4/mbm", "cell": {"a": 9.947, "c": 3.669}, "sites": [["Ca", "4g", 0.1742, 0.6742, 0], ["Mg", "2a", 0, 0, 0], ["Pd", "2c", 0, 0.5, 0.5], ["Pd", "8j", 0.065, 0.2034, 0.5], ["Zn", "4g", 0.375, 0.875, 0]]}}, "values": {"formation_energy_eV_per_atom": -0.65, "energy_above_hull_meV_per_atom": 58, "cohesive_energy_eV_per_atom": 3.58, "band_gap_eV": 0.0, "states_at_fermi_level_per_eV_per_atom": 0.41, "unenhanced_sommerfeld_coefficient_mJ_per_K2_per_mol_of_atoms": 0.96, "density_g_per_cm3": 7.23, "volume_Å3_per_atom": 17.62, "magnetic_order": "none", "dimensions_of_bonding": 3, "is_polar": false, "nearest_neighbours_Å": {"Pd–Zn": 2.51, "Mg–Pd": 2.79, "Ca–Zn": 2.8}, "neighbours": {"Ca": "3 Zn (1 at 2.80 and 2 at 2.97 Å) and 10 Pd (2 at 3.04, 4 at 3.14 and 4 at 3.22 Å)", "Mg": "8 Pd at 2.79 Å [cube]", "Pd1": "4 Zn at 2.51 Å, 4 Pd at 2.97 Å and 4 Ca at 3.04 Å", "Pd2": "2 Zn at 2.55 Å, 2 Mg at 2.79 Å, 4 Pd (1 at 2.97, 2 at 2.98 and 1 at 3.17 Å) and 4 Ca (2 at 3.14 and 2 at 3.22 Å)", "Zn": "6 Pd (2 at 2.51 and 4 at 2.55 Å) and 3 Ca (1 at 2.80 and 2 at 2.97 Å)"}, "shortest_distances_of_other_pairs_Å": {"Zn–Zn": 3.43, "Ca–Mg": 3.62, "Ca–Ca": 3.66, "Mg–Mg": 3.66, "Mg–Zn": 3.89}, "lowest_mixture_of_other_formulas": [{"formula": "Ca2Pd3Zn", "space_group": "R-3m", "share_of_atoms": 0.6, "formation_energy_eV_per_atom": -0.733, "structure_is_from": "Alexandria"}, {"formula": "MgPd2Zn", "space_group": "P4/mmm", "share_of_atoms": 0.4, "formation_energy_eV_per_atom": -0.67, "structure_is_from": "OQMD"}], "energy_above_that_mixture_meV_per_atom": 58}, "notes_on_the_results": {"notes": ["The formation energy is relative to fcc Ca, hcp Mg, fcc Pd (ferromagnetic in r²SCAN, unlike the real metal; the moments lower that metal by about 10 meV per Pd atom) and hcp Zn.", "No lower state came from starting with parallel spins."]}, "run_times": {"relaxation_and_ground_state": ["The learned potential PET-MAD, first guess at the structure, which DFT may not use (20 atoms): 14 s on 4 vCPUs (AMD EPYC).", "r²SCAN single point, 4 runs (20 atoms): from 37 s (90 k-points, light settings) to 53 s (90 k-points, spin-polarised, light settings) on 4 vCPUs (Intel Xeon), summing to 3.1 min.", "r²SCAN single point (20 atoms, 252 k-points): 27 s on 16 vCPUs (Intel Xeon).", "r²SCAN relaxation, 2 runs (20 atoms, 5 steps): 24 s (252 k-points) and 28 s (108 k-points) on 16 vCPUs (Intel Xeon).", "r²SCAN single point with band energies (20 atoms, 126 k-points, bands at 87 k-points): 23 s on 16 vCPUs (Intel Xeon).", "Together these used 41 vCPU-minutes."]}}